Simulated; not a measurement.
{"series": "A metal's adatom takes a ligand from the terrace and desorbs (the metal and its face: Al on Al(111); the element that it takes: I; the atoms of that element that it already has: 2; its other ligands, which are O atoms: 0)", "what_changes": "the atoms of that element on the cell's terrace", "about": "These values are gathered from the members' own records, and the series may have further members that aren't given here. A pair of members is compared in the methods that have both. The methods disagree on it if two put it in opposite orders, each by more than any stated margin, and it's otherwise too close to tell if one is within that margin. Signs are counted likewise. A percentage is null where the mean size is within the margin. Agreement between methods doesn't show that they're right.", "quantities": [{"quantity": "the barrier to the ligand's uptake, from the lowest earlier minimum, in eV", "methods_and_checks": ["Plane-wave PAW DFT on slabs in the DFT code, with no zero-point terms. A learned potential proposed the structures, r²SCAN+rVV10 converged them, and any other method is a single point on those. This sort of step hasn't been checked against measurements. In a related check of 14 measured bonds of H, O, Cl and I atoms to metals, r²SCAN+rVV10 overbound by a mean 12% (28% in the four with a halogen), where RPBE erred by 5%. RPBE has no dispersion term, so can put a state that dispersion binds, as it does a large adsorbed molecule, far too high. The methods' agreement is therefore also counted without it. Each member's path starts from just one arrangement. So a difference of several tenths of an eV, or as much as a barrier itself, may only reflect the side from which the ligand comes, or a missed path."], "members": [{"member": "1", "note": "The barrier counts from before a move of 1.4 Å to the path's start, whose own saddle wasn't located.", "r²SCAN+rVV10": 0.03, "rev-vdW-DF2": 0.01, "RPBE": 0.06}, {"member": "4", "note": "Its own record lists a doubt.", "r²SCAN+rVV10": 0.01, "rev-vdW-DF2": -0.01, "RPBE": 0.0}], "agreement": {"margin": 0.03, "all methods but RPBE": {"on_each_member's_sign": {"agree": 0, "disagree": 0, "too_close_to_tell": 2}, "on_each_pair's_order": {"agree": 0, "disagree": 0, "too_close_to_tell": 1}}, "all methods": {"on_each_member's_sign": {"agree": 0, "disagree": 0, "too_close_to_tell": 2}, "on_each_pair's_order": {"agree": 0, "disagree": 0, "too_close_to_tell": 1}}, "rev-vdW-DF2 against r²SCAN+rVV10": {"on_each_member's_sign": {"agree": 0, "disagree": 0, "too_close_to_tell": 2}, "on_each_pair's_order": {"agree": 0, "disagree": 0, "too_close_to_tell": 1}, "mean_difference": -0.02, "mean_absolute_difference_as_percent_of_the_mean_size": null, "mean_absolute_difference_in_changes_between_members_as_percent_of_their_mean_size": null}, "RPBE against r²SCAN+rVV10": {"on_each_member's_sign": {"agree": 0, "disagree": 0, "too_close_to_tell": 2}, "on_each_pair's_order": {"agree": 0, "disagree": 0, "too_close_to_tell": 1}, "mean_difference": 0.01, "mean_absolute_difference_as_percent_of_the_mean_size": null, "mean_absolute_difference_in_changes_between_members_as_percent_of_their_mean_size": null}}}, {"quantity": "the reaction energy of the ligand's uptake, to the lowest adsorbed product found, in eV", "methods_and_checks": ["Plane-wave PAW DFT on slabs in the DFT code, with no zero-point terms. A learned potential proposed the structures, r²SCAN+rVV10 converged them, and any other method is a single point on those. This sort of step hasn't been checked against measurements. In a related check of 14 measured bonds of H, O, Cl and I atoms to metals, r²SCAN+rVV10 overbound by a mean 12% (28% in the four with a halogen), where RPBE erred by 5%. RPBE has no dispersion term, so can put a state that dispersion binds, as it does a large adsorbed molecule, far too high. The methods' agreement is therefore also counted without it."], "members": [{"member": "1", "r²SCAN+rVV10": -0.24, "rev-vdW-DF2": -0.23, "RPBE": -0.16}, {"member": "4", "note": "Its own record lists a doubt.", "r²SCAN+rVV10": -0.32, "rev-vdW-DF2": -0.32, "RPBE": -0.26}], "agreement": {"margin": 0.03, "all methods but RPBE": {"on_each_member's_sign": {"agree": 2, "disagree": 0}, "on_each_pair's_order": {"agree": 1, "disagree": 0}}, "all methods": {"on_each_member's_sign": {"agree": 2, "disagree": 0}, "on_each_pair's_order": {"agree": 1, "disagree": 0}}, "rev-vdW-DF2 against r²SCAN+rVV10": {"on_each_member's_sign": {"agree": 2, "disagree": 0}, "on_each_pair's_order": {"agree": 1, "disagree": 0}, "mean_difference": 0.005, "mean_absolute_difference_as_percent_of_the_mean_size": 1.8, "mean_absolute_difference_in_changes_between_members_as_percent_of_their_mean_size": 12.5}, "RPBE against r²SCAN+rVV10": {"on_each_member's_sign": {"agree": 2, "disagree": 0}, "on_each_pair's_order": {"agree": 1, "disagree": 0}, "mean_difference": 0.07, "mean_absolute_difference_as_percent_of_the_mean_size": 25.0, "mean_absolute_difference_in_changes_between_members_as_percent_of_their_mean_size": 25.0}}}, {"quantity": "the desorption energy of the lowest adsorbed product found, in eV", "methods_and_checks": ["Plane-wave PAW DFT on slabs in the DFT code, with no zero-point terms. A learned potential proposed the structures, r²SCAN+rVV10 converged them, and any other method is a single point on those. This sort of step hasn't been checked against measurements. In a related check of 14 measured bonds of H, O, Cl and I atoms to metals, r²SCAN+rVV10 overbound by a mean 12% (28% in the four with a halogen), where RPBE erred by 5%. RPBE has no dispersion term, so can put a state that dispersion binds, as it does a large adsorbed molecule, far too high. The methods' agreement is therefore also counted without it."], "members": [{"member": "1", "r²SCAN+rVV10": 1.72, "rev-vdW-DF2": 1.8, "RPBE": 0.66}, {"member": "4", "note": "Its own record lists a doubt.", "r²SCAN+rVV10": 1.82, "rev-vdW-DF2": 1.87, "RPBE": 0.21}], "agreement": {"margin": 0.03, "all methods but RPBE": {"on_each_member's_sign": {"agree": 2, "disagree": 0}, "on_each_pair's_order": {"agree": 1, "disagree": 0}}, "all methods": {"on_each_member's_sign": {"agree": 2, "disagree": 0}, "on_each_pair's_order": {"agree": 0, "disagree": 1}}, "rev-vdW-DF2 against r²SCAN+rVV10": {"on_each_member's_sign": {"agree": 2, "disagree": 0}, "on_each_pair's_order": {"agree": 1, "disagree": 0}, "mean_difference": 0.065, "mean_absolute_difference_as_percent_of_the_mean_size": 3.7, "mean_absolute_difference_in_changes_between_members_as_percent_of_their_mean_size": 30.0}, "RPBE against r²SCAN+rVV10": {"on_each_member's_sign": {"agree": 2, "disagree": 0}, "on_each_pair's_order": {"agree": 0, "disagree": 1}, "mean_difference": -1.33, "mean_absolute_difference_as_percent_of_the_mean_size": 75.4, "mean_absolute_difference_in_changes_between_members_as_percent_of_their_mean_size": 550.0}}}, {"quantity": "the reaction energy, to the product in the gas, in eV", "methods_and_checks": ["Plane-wave PAW DFT on slabs in the DFT code, with no zero-point terms. A learned potential proposed the structures, r²SCAN+rVV10 converged them, and any other method is a single point on those. This sort of step hasn't been checked against measurements. In a related check of 14 measured bonds of H, O, Cl and I atoms to metals, r²SCAN+rVV10 overbound by a mean 12% (28% in the four with a halogen), where RPBE erred by 5%. RPBE has no dispersion term, so can put a state that dispersion binds, as it does a large adsorbed molecule, far too high. The methods' agreement is therefore also counted without it."], "members": [{"member": "1", "r²SCAN+rVV10": 1.48, "rev-vdW-DF2": 1.57, "RPBE": 0.51}, {"member": "4", "note": "Its own record lists a doubt.", "r²SCAN+rVV10": 1.5, "rev-vdW-DF2": 1.55, "RPBE": -0.04}], "agreement": {"margin": 0.03, "all methods but RPBE": {"on_each_member's_sign": {"agree": 2, "disagree": 0}, "on_each_pair's_order": {"agree": 0, "disagree": 0, "too_close_to_tell": 1}}, "all methods": {"on_each_member's_sign": {"agree": 1, "disagree": 1}, "on_each_pair's_order": {"agree": 0, "disagree": 0, "too_close_to_tell": 1}}, "rev-vdW-DF2 against r²SCAN+rVV10": {"on_each_member's_sign": {"agree": 2, "disagree": 0}, "on_each_pair's_order": {"agree": 0, "disagree": 0, "too_close_to_tell": 1}, "mean_difference": 0.07, "mean_absolute_difference_as_percent_of_the_mean_size": 4.7, "mean_absolute_difference_in_changes_between_members_as_percent_of_their_mean_size": null}, "RPBE against r²SCAN+rVV10": {"on_each_member's_sign": {"agree": 1, "disagree": 1}, "on_each_pair's_order": {"agree": 0, "disagree": 0, "too_close_to_tell": 1}, "mean_difference": -1.25, "mean_absolute_difference_as_percent_of_the_mean_size": 84.2, "mean_absolute_difference_in_changes_between_members_as_percent_of_their_mean_size": null}}}]}